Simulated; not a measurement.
{"material": "amorphous SiO₂/largely crystalline HfO₂ with an oxide layer of 50% Mo and 50% Pm", "family": "dipole layers between amorphous silica and largely crystalline hafnia", "design": {"dopant": "Mo", "codopant": "Pm", "share": 50}, "added_cations_1e14_per_cm2": {"Mo": 3.63, "Pm": 3.63}, "method": "Learned potentials made this structure. NEP89 quenched the two films, and PET-MAD relaxed them, and then, with every mass set to 25 u, melted the middle of the stack at 5000 K, held it at 3200 K for 4.5 ps, cooled it to 1400 K in 9 ps and then to 100 K, and relaxed it. r²SCAN in our DFT code at 500 eV (PAW, Γ point, dipole correction) then relaxed it for up to 12 steps, towards 0.12 eV/Å. Atoms tagged 0 stayed where the potentials put them, and those tagged 2 moved as one body. The undoped stacks' and crystalline oxides' values were calculated beforehand in our DFT code, with the same PAW files. A threshold shift is the vacuum step of a blank, which is the same stack with a layer of HfO₂, less this stack's. The learned potential is poor for open 4f shells, so it melted La in place of Pm, and only the DFT relaxation tells the two apart. There Pm is trivalent, with its 4f electrons held in the core, so their levels are left out of the gap.", "check_against_measurements": "This method missed its check: for six elements, differences between mean shifts were 0.32 V off, where 0.25 was allowed and predicting no change gives 0.44. That supports a large change's direction, and not its size. The other quantities are unchecked. No measured shift was compared for Mo. No measured shift was compared for Pm.", "limits": "There is no silicon channel, gate metal or fixed charge, and the layer was put at the interface by hand. The potentials have no explicit long-range electrostatics. PET-MAD's energies favour large dipoles more than r²SCAN's do, so it probably exaggerates differences between layers. The slab's free faces can set its gap. The melt's height is fixed by an assumed volume for each oxide, which the added thickness mostly repeats.", "note": "This is one small glass. Its step scatters from glass to glass by 0.6 to 1.2 V, depending on the layer, so only the mean of many is a prediction. A state's shares are as our DFT code divides it among the atoms, and another division would give other shares.", "caution": "Some of these results are doubtful; see the notes after them.", "zero_of_the_shifts": "The blank only adds HfO₂ to HfO₂, which should shift nothing, yet its vacuum step lies 0.26 ± 0.05 V from that of the stack with no layer, for an unknown cause. So the zero of these shifts is unsure by about that much, and those from the blank were mostly more negative than the measured ones.", "threshold_shift_of_all_cells_V": {"mean": -0.366, "standard_error": 0.074, "cells": 124, "mean_from_the_stack_with_no_layer": -0.095}, "r2SCAN": {"vacuum_step_hafnia_less_silica_eV": -2.303, "slab_gap_eV": 2.266, "highest_filled_state_shares": {"Si": 0.02, "O": 0.96, "Hf": 0.0, "Pm": 0.02, "Mo": 0.0}, "lowest_empty_state_shares": {"Si": 0.0, "O": 0.39, "Hf": 0.03, "Pm": 0.01, "Mo": 0.58}, "threshold_shift_V": 1.682, "largest_force_left_eV_per_angstrom": 0.099, "dopants": {"Mo": {"effective_coordination_number": 3.88, "oxygen_bond_angstrom": 1.78, "share_of_its_oxygens_on_Si": 0.12, "share_of_its_oxygens_on_Hf": 0.31}, "Pm": {"effective_coordination_number": 4.91, "oxygen_bond_angstrom": 2.338, "share_of_its_oxygens_on_Si": 0.45, "share_of_its_oxygens_on_Hf": 0.41}}, "Si_O_Si_bridges": 42, "oxygens_on_one_Si": 12, "O_O_bonds": 0}, "structure_from_the_learned_potentials": {"cell_angstrom": [10.5, 10.5, 31.0], "elements": "Si O O Si Si O O O O Si O O O Si O Si O Si O O O O Si O Si Si Si Si O O Si O O O Si Si Si Si O O O O Si O O O Si O O O O O O O O Si O O O O O O O O O Si O Si O Si O Si O O O Hf O O Hf O Hf Hf Hf O O Hf Hf O Hf O O O Hf O Hf O O O O O Hf Hf O O Hf O Hf O O O O O O Hf Hf O O Hf O O O O O Hf O Hf O O O Hf O Hf O O O Hf Hf O O Hf O O O O O O O O O O O O Pm Mo O O Mo O O O O Pm Pm O Pm Mo O O O Mo", "tags": "01111010111010101101110001110011001101001000010100111111110111100010000121221121212121122221121111212221221111211112212212112222221221121211212111111111111111111111111111", "positions_angstrom": [[6.169, 8.598, 8.87], [0.694, 10.48, 11.882], [9.971, 3.144, 10.194], [9.689, 10.061, 11.432], [0.162, 2.964, 14.152], [3.147, 6.063, 7.111], [4.043, 5.519, 10.305], [7.966, 6.501, 6.368], [4.69, 8.03, 9.757], [7.419, 5.939, 11.885], [6.669, 3.098, 17.118], [3.481, 0.656, 8.531], [7.495, 7.142, 10.801], [1.668, 5.991, 7.801], [10.332, 3.037, 19.487], [1.436, 3.488, 6.502], [1.89, 10.254, 14.2], [1.739, 0.688, 12.88], [7.749, 8.847, 9.062], [9.644, 1.935, 14.869], [5.11, 1.189, 10.534], [2.601, 7.417, 11.436], [9.06, 3.06, 6.848], [9.16, 4.525, 7.492], [2.323, 1.757, 8.719], [9.946, 4.225, 11.427], [4.403, 4.907, 11.765], [3.399, 7.023, 10.06], [2.502, 4.258, 5.489], [5.231, 5.897, 5.711], [8.667, 7.767, 9.842], [7.927, 6.499, 13.326], [0.892, 1.212, 9.24], [1.892, 6.64, 9.281], [0.05, 0.78, 17.682], [0.605, 3.55, 18.113], [6.396, 6.218, 6.855], [2.004, 10.124, 15.794], [6.425, 4.864, 7.792], [9.197, 1.808, 7.881], [9.835, 3.598, 12.901], [5.918, 7.503, 7.711], [6.14, 3.351, 7.215], [2.119, 2.193, 7.166], [5.834, 2.175, 8.285], [2.927, 2.643, 9.966], [3.899, 4.96, 6.138], [2.694, 8.601, 15.963], [10.445, 3.09, 5.907], [4.702, 3.563, 6.466], [1.214, 6.777, 13.631], [3.136, 0.936, 12.108], [8.476, 4.905, 11.257], [0.868, 4.033, 15.113], [3.144, 5.307, 12.751], [3.872, 2.021, 11.172], [4.494, 3.301, 11.925], [9.133, 0.623, 10.305], [7.493, 2.953, 6.333], [5.899, 5.44, 12.116], [4.063, 7.548, 19.379], [9.766, 8.579, 10.694], [1.07, 2.078, 17.518], [9.209, 6.753, 8.699], [0.376, 6.528, 6.881], [5.028, 0.92, 8.949], [8.737, 10.057, 12.723], [9.854, 1.72, 9.364], [5.696, 10.062, 8.449], [9.309, 6.097, 7.251], [1.32, 4.409, 7.862], [1.803, 6.239, 12.264], [7.288, 10.145, 23.693], [7.591, 5.029, 19.067], [2.035, 2.409, 25.459], [5.539, 3.78, 23.984], [6.894, 6.226, 16.804], [8.779, 6.379, 21.304], [3.79, 6.364, 25.086], [1.798, 8.71, 21.856], [2.038, 3.779, 23.986], [5.633, 6.431, 18.534], [9.038, 9.031, 23.986], [5.556, 0.969, 21.944], [5.541, 5.219, 25.51], [7.392, 1.301, 21.526], [0.43, 6.782, 21.34], [7.287, 7.619, 23.502], [0.29, 6.366, 25.086], [0.286, 7.618, 23.502], [9.038, 7.66, 25.459], [0.081, 8.12, 19.991], [2.544, 6.166, 18.739], [5.54, 10.469, 25.509], [0.273, 2.63, 21.41], [7.306, 10.13, 20.167], [9.065, 8.99, 21.913], [9.062, 3.731, 21.916], [2.035, 7.659, 25.461], [3.027, 0.571, 16.578], [2.038, 9.03, 23.988], [7.29, 6.365, 25.085], [3.783, 7.618, 23.503], [6.462, 1.879, 14.535], [0.288, 1.116, 25.084], [0.288, 10.143, 23.696], [0.222, 9.962, 20.975], [3.69, 2.556, 20.222], [1.23, 6.787, 17.425], [0.574, 5.618, 19.76], [0.284, 2.367, 23.5], [4.721, 7.071, 14.72], [7.39, 2.699, 20.128], [7.416, 4.78, 21.065], [7.365, 7.996, 21.248], [9.038, 10.469, 25.51], [3.782, 2.367, 23.5], [3.819, 4.42, 21.128], [0.29, 4.895, 23.696], [2.039, 10.468, 25.51], [1.984, 3.734, 21.881], [5.536, 2.41, 25.455], [5.003, 9.796, 14.942], [3.751, 8.177, 21.217], [2.041, 5.217, 25.511], [3.789, 1.116, 25.084], [9.036, 2.41, 25.455], [3.789, 4.894, 23.696], [5.536, 7.66, 25.458], [9.039, 3.781, 23.984], [5.746, 0.597, 18.096], [7.289, 1.117, 25.082], [3.788, 10.143, 23.696], [6.871, 4.714, 14.722], [0.481, 10.246, 16.459], [5.538, 9.031, 23.985], [3.64, 1.087, 21.532], [7.284, 2.37, 23.499], [3.654, 10.008, 20.437], [8.279, 3.156, 18.353], [9.04, 5.219, 25.51], [5.582, 8.729, 21.914], [7.289, 4.896, 23.694], [9.442, 1.036, 21.452], [4.382, 4.898, 19.293], [3.988, 6.305, 17.213], [0.27, 0.07, 19.095], [1.541, 1.0, 21.483], [9.301, 6.757, 15.723], [8.044, 9.678, 17.302], [7.167, 7.854, 19.174], [0.714, 5.288, 11.434], [3.681, 2.264, 17.807], [7.662, 6.679, 15.179], [7.169, 8.342, 15.138], [5.616, 3.942, 21.892], [6.74, 9.7, 18.41], [2.664, 6.265, 21.072], [2.081, 4.215, 18.081], [5.528, 8.481, 17.439], [6.098, 6.331, 20.887], [9.567, 6.713, 18.203], [2.22, 5.792, 15.362], [9.065, 1.45, 17.606], [8.303, 0.211, 14.766], [6.073, 3.324, 15.414], [4.335, 3.509, 15.651], [1.351, 2.15, 13.391], [9.795, 4.29, 17.48], [4.55, 8.408, 15.789]]}, "structure_after_r2SCAN": {"cell_angstrom": [10.5, 10.5, 31.0], "elements": "Si O O Si Si O O O O Si O O O Si O Si O Si O O O O Si O Si Si Si Si O O Si O O O Si Si Si Si O O O O Si O O O Si O O O O O O O O Si O O O O O O O O O Si O Si O Si O Si O O O Hf O O Hf O Hf Hf Hf O O Hf Hf O Hf O O O Hf O Hf O O O O O Hf Hf O O Hf O Hf O O O O O O Hf Hf O O Hf O O O O O Hf O Hf O O O Hf O Hf O O O Hf Hf O O Hf O O O O O O O O O O O O Pm Mo O O Mo O O O O Pm Pm O Pm Mo O O O Mo", "tags": "01111010111010101101110001110011001101001000010100111111110111100010000121221121212121122221121111212221221111211112212212112222221221121211212111111111111111111111111111", "positions_angstrom": [[6.169, 8.598, 8.87], [0.748, 10.378, 11.808], [9.977, 3.128, 10.197], [9.716, 10.023, 11.412], [0.131, 2.856, 14.145], [3.147, 6.063, 7.111], [4.007, 5.5, 10.306], [7.966, 6.501, 6.368], [4.683, 8.018, 9.766], [7.392, 5.873, 11.843], [6.745, 2.772, 16.999], [3.481, 0.656, 8.531], [7.506, 7.108, 10.804], [1.668, 5.991, 7.801], [10.371, 2.69, 19.398], [1.436, 3.488, 6.502], [1.976, 10.112, 14.108], [1.759, 0.588, 12.829], [7.749, 8.847, 9.062], [9.576, 1.856, 14.844], [5.12, 1.193, 10.531], [2.586, 7.392, 11.452], [9.06, 3.06, 6.848], [9.16, 4.525, 7.492], [2.323, 1.757, 8.719], [9.925, 4.2, 11.426], [4.366, 4.889, 11.764], [3.386, 7.016, 10.068], [2.502, 4.258, 5.489], [5.231, 5.897, 5.711], [8.658, 7.754, 9.835], [7.932, 6.34, 13.308], [0.892, 1.212, 9.24], [1.892, 6.64, 9.281], [0.113, 0.476, 17.57], [0.643, 3.236, 18.036], [6.396, 6.218, 6.855], [2.018, 9.845, 15.681], [6.425, 4.864, 7.792], [9.197, 1.808, 7.881], [9.859, 3.598, 12.916], [5.918, 7.503, 7.711], [6.14, 3.351, 7.215], [2.119, 2.193, 7.166], [5.834, 2.175, 8.285], [2.932, 2.642, 9.967], [3.899, 4.96, 6.138], [2.623, 8.28, 15.78], [10.445, 3.09, 5.907], [4.702, 3.563, 6.466], [1.152, 6.716, 13.623], [3.155, 0.912, 12.091], [8.427, 4.816, 11.232], [0.914, 3.857, 15.128], [3.094, 5.269, 12.751], [3.874, 2.01, 11.167], [4.477, 3.285, 11.945], [9.153, 0.606, 10.311], [7.493, 2.953, 6.333], [5.861, 5.433, 12.092], [4.045, 7.217, 19.305], [9.767, 8.544, 10.684], [1.139, 1.778, 17.423], [9.209, 6.753, 8.699], [0.376, 6.528, 6.881], [5.028, 0.92, 8.949], [8.809, 10.008, 12.735], [9.854, 1.72, 9.364], [5.696, 10.062, 8.449], [9.309, 6.097, 7.251], [1.32, 4.409, 7.862], [1.756, 6.213, 12.248], [7.234, 9.727, 23.596], [7.72, 4.706, 18.97], [1.98, 1.991, 25.361], [5.485, 3.363, 23.886], [6.803, 5.958, 16.718], [8.737, 5.996, 21.249], [3.736, 5.946, 24.989], [1.694, 8.274, 21.734], [1.984, 3.361, 23.888], [5.613, 6.146, 18.423], [8.984, 8.613, 23.888], [5.514, 0.603, 21.832], [5.487, 4.801, 25.412], [7.345, 0.977, 21.398], [0.321, 6.472, 21.227], [7.233, 7.201, 23.404], [0.236, 5.948, 24.989], [0.231, 7.2, 23.404], [8.984, 7.242, 25.362], [-0.042, 7.765, 19.814], [2.522, 5.863, 18.61], [5.486, 10.051, 25.411], [0.24, 2.229, 21.314], [7.258, 9.78, 20.118], [9.068, 8.56, 21.813], [8.997, 3.296, 21.819], [1.981, 7.241, 25.364], [3.047, 0.181, 16.57], [1.983, 8.612, 23.89], [7.236, 5.948, 24.988], [3.729, 7.2, 23.405], [6.518, 1.57, 14.445], [0.234, 0.698, 24.986], [0.234, 9.726, 23.598], [0.179, 9.586, 20.829], [3.656, 2.166, 20.03], [1.182, 6.421, 17.313], [0.521, 5.285, 19.681], [0.23, 1.949, 23.402], [4.813, 6.822, 14.663], [7.354, 2.363, 19.989], [7.395, 4.416, 20.94], [7.331, 7.638, 21.117], [8.984, 10.051, 25.412], [3.728, 1.949, 23.403], [3.786, 4.031, 20.941], [0.236, 4.477, 23.599], [1.985, 10.05, 25.412], [1.963, 3.304, 21.773], [5.482, 1.993, 25.357], [5.035, 9.508, 14.936], [3.698, 7.782, 21.143], [1.987, 4.8, 25.413], [3.735, 0.699, 24.987], [8.981, 1.993, 25.358], [3.734, 4.476, 23.598], [5.482, 7.242, 25.36], [8.984, 3.363, 23.886], [5.572, 0.343, 18.168], [7.235, 0.699, 24.985], [3.734, 9.725, 23.598], [6.822, 4.45, 14.629], [0.477, 9.98, 16.304], [5.484, 8.613, 23.888], [3.599, 0.747, 21.406], [7.23, 1.952, 23.401], [3.572, 9.613, 20.414], [8.316, 2.825, 18.247], [8.985, 4.801, 25.412], [5.54, 8.32, 21.818], [7.235, 4.478, 23.596], [9.391, 0.631, 21.313], [4.427, 4.564, 19.144], [3.918, 6.063, 17.09], [0.344, -0.255, 18.968], [1.495, 0.594, 21.412], [9.286, 6.352, 15.755], [7.849, 9.601, 17.213], [7.181, 7.549, 19.044], [0.669, 5.287, 11.399], [3.629, 1.982, 17.657], [7.669, 6.456, 15.143], [7.364, 8.158, 15.147], [5.556, 3.584, 21.777], [6.603, 9.447, 18.358], [2.664, 5.86, 20.942], [2.122, 3.883, 18.078], [5.448, 8.214, 17.401], [6.109, 5.969, 20.726], [9.542, 6.277, 18.147], [2.126, 5.67, 15.272], [9.14, 1.147, 17.505], [8.339, 0.074, 14.743], [6.103, 3.018, 15.322], [4.367, 3.12, 15.659], [1.28, 2.005, 13.372], [9.837, 3.974, 17.41], [4.496, 8.126, 15.73]]}, "notes_on_the_results": {"known_limit": "Where our DFT code holds a lanthanide's 4f shell in the core, it uses pslibrary's PAW files with an added f projector. That projector was set by agreement with VASP, so a repeat in VASP isn't wholly independent. "}, "run_times": ["melt and quench of 2 cells with the learned potential PET-MAD, 64 runs (170 atoms): 2,472 to 7,018 s each on 4 vCPUs (AMD EPYC, Intel Xeon).", "r²SCAN relaxation in our DFT code, 126 runs (170 atoms): 130 to 1,284 s each on 16 vCPUs (AMD EPYC, Intel Xeon).", "HSE06 single point in our DFT code, 4 runs (170 atoms): 498 to 1,972 s each on 16 vCPUs (AMD EPYC, Intel Xeon)."]}